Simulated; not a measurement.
{"step": "Si–H–Si → Si–Si + H on a nearby anion, in a cell of charge +1", "site": "one of the stack's own Si–Si bonds", "place": "0.2 Å into the amorphous SiO₂ from interface 2, Si(001) under SiO₂", "stack": "SiO₂ on Si(001)", "series": ["the reactions of one bond (at Si6–Si144, one of the stack's own Si–Si bonds) in a stack of SiO₂ on Si(001), by the reagent"], "model": "The clean cell has 258 atoms and is 12.2 × 12.2 Å in the plane. It repeats 18 Å of Si and 12 Å of amorphous SiO₂, with no vacuum. In the plane the Si has r²SCAN's lattice constant (a = 5.444 Å). The film is one small, fully bonded network of about 2.3 g/cm³, which stands in for the glass. The channel's atoms with one, two and three bonds to O number 2, 6 and 2 at interface 1, and 4, 5 and 2 at interface 2. The cell is one of 48 networks that were annealed by switching bonds under a model of springs, with six H atoms on chosen sorts of site. The learned potential PET-MAD relaxed the lowest, and r²SCAN chose among eight for a low energy, a clean gap, a small field in the channel and a usual density. The cell was aged until 47 anneals and pushes with PET-MAD proposed nothing that r²SCAN put 0.01 eV lower. r²SCAN then relaxed its atoms and its period. A real interface has many local structures, and this is only one.", "method": "Plane-wave PAW DFT in our DFT code, with waves that fade out about a cutoff of 510 eV and end at 561, the one k-point (¼, ¼, ¼) and 0.01 eV of Gaussian smearing. A model of springs sketched routes for this step, with its possible partners and the sides from which they meet. A learned potential followed those, and proposed 4 routes. The meta-GGA r²SCAN took a single point at each one's top, and relaxed the ends of each, with all atoms free in a fixed lattice. It ran a climbing-image nudged elastic band of five inner images on 1 of them. The screened hybrid HSE06 then relaxed that route's ends and band again. The values in the double range-separated hybrid HISS are single points on HSE06's structures. A charge's periodic images are removed by this study's own solution of Komsa and Pasquarello's model for layered dielectrics. A band edge is the bulk's in the same functional, lined up by the potential in its layer. Every functional's start, top and end were solved with a search for lower electronic states. This is one step at one site of one model, and another mechanism can be lower. The energies have no vibrations, tunnelling or temperature.", "known_errors": "Against 10 measured activation energies of H₂'s reaction with dangling bonds and of the H's loss, with zero-point terms, HSE06 was 0.35 eV off on average (16% of their size). That missed our marks, but beat predicting no change between like cases. The others' mean misses were: HISS 0.36 eV (17%), r²SCAN 0.39 eV (18%). At the Si and Ge of a channel, its barriers counted from H₂ in the gas were on average 0.33 eV too low (21%), and its energies to free an H atom 0.48 eV too high (18%). Some of the measured barriers count from H₂ dissolved in the oxide, which could move that first error by 0.1 eV (6%) either way. Those are all in Si, SiGe, SiC or SiO₂, and no other material's, passivant's or step's energy was checked. In 162 cases drawn at random, a wider search from another seed found a top over 0.1 eV lower in r²SCAN for 11, by up to 1.05 eV (65% of its barrier). In 124 cases, VASP's r²SCAN barrier on the same structures differed by 0.01 eV on average (0.9%).", "notes": ["In r²SCAN another route's end, with the products placed otherwise, lies 0.47 eV under this one's, so the barrier from there is that much higher."], "conventions": "The reaction energy is the end's less the start's. Each is this route's own local minimum, with the reactants or the products side by side, and their lowest form can lie well under it. Atoms keep their numbers in the clean stack, but for added ones and the site's own H, which follow those, and z runs across the layers. Each near atom is given in one periodic image, so a bond may cross the cell's edge. An IAO charge is an atom's charge in our DFT code's intrinsic atomic orbitals. This thin cell's gap is wider than the bulk's, so it can hold a carrier on atoms that it would leave in a thick layer.", "bonds_in_HSE06": {"broken": ["Si6–H259", "Si144–H259"], "formed": ["Si6–Si144", "O209–H259"]}, "barrier_eV": {"HSE06": 1.61, "HISS": 1.8, "r²SCAN": 1.59}, "reverse_barrier_eV": {"HSE06": 1.26, "HISS": 1.42, "r²SCAN": 1.11}, "reaction_energy_eV": {"HSE06": 0.35, "HISS": 0.38, "r²SCAN": 0.48}, "agreement_of_the_functionals": {"spread_of_the_barrier": "0.21 eV, or 13% of HSE06's barrier", "all_give_the_reaction_energy_one_sign": true}, "paths": {"HSE06": {"distance_along_it_angstrom": [0.0, 0.66, 1.37, 2.02, 2.49, 2.98, 3.47], "uncorrected_energy_eV": [0.0, 0.09, 0.6, 1.59, 0.76, 0.37, 0.32], "lengths_angstrom": {"Si6–Si144": [3.15, 3.08, 2.79, 2.49, 2.4, 2.36, 2.35], "Si6–H259": [1.63, 1.58, 1.55, 1.87, 2.32, 2.74, 2.91], "Si144–H259": [1.54, 1.53, 1.64, 1.76, 2.01, 2.29, 2.35], "O209–H259": [2.38, 2.2, 1.86, 1.31, 0.99, 0.97, 0.98]}}, "r²SCAN": {"distance_along_it_angstrom": [0.0, 0.57, 1.07, 1.66, 2.14, 2.89, 3.52], "uncorrected_energy_eV": [0.0, 0.05, 0.27, 0.92, 1.58, 0.56, 0.45], "lengths_angstrom": {"Si6–Si144": [3.15, 3.11, 2.95, 2.65, 2.47, 2.36, 2.35], "Si6–H259": [1.63, 1.6, 1.56, 1.57, 1.87, 2.63, 2.91], "Si144–H259": [1.54, 1.54, 1.56, 1.73, 1.8, 2.24, 2.36], "O209–H259": [2.38, 2.25, 2.05, 1.77, 1.31, 0.98, 0.98]}}}, "hydrogen's_vibrations_in_r²SCAN": {"moving_atoms_with_all_others_held": ["H259"], "harmonic_modes_per_cm": {"start": [659, 714, 2223], "top": ["1293i", 630, 1336], "end": [378, 1123, 3378]}, "zero_point_energy_to_add_eV": {"barrier": {"H": -0.101, "D": -0.072}, "reverse_barrier": {"H": -0.181, "D": -0.128}, "reaction_energy": {"H": 0.079, "D": 0.056}}}, "rates": {"about": "Estimates as (kT/h) exp(−barrier/kT), with any zero-point term above, and with no entropy or tunnelling. They are for atoms that already lie as at that end, so the supply of a reactant isn't in them. A barrier under 0.15 eV has none, nor has a path with no top between its ends, or an end that is held or that lies over a dip. The isotope ratio is from the harmonic partition functions of the modes above. An error of 0.1 eV is a factor of 18 at 125 °C, and of 6 at 400 °C.", "forward at 125 °C": {"log10_per_second": {"HSE06": -6.2, "HISS": -8.6, "r²SCAN": -5.9}, "spread_in_decades": 2.7, "rate_over_that_with_D_for_every_moving_H": 2.5}, "forward at 400 °C": {"log10_per_second": {"HSE06": 1.8, "HISS": 0.4, "r²SCAN": 2.0}, "spread_in_decades": 1.6, "rate_over_that_with_D_for_every_moving_H": 1.9}, "reverse at 125 °C": {"log10_per_second": {"HSE06": -0.7, "HISS": -2.8, "r²SCAN": 1.2}, "spread_in_decades": 4.0, "rate_over_that_with_D_for_every_moving_H": 5.1}, "reverse at 400 °C": {"log10_per_second": {"HSE06": 5.1, "HISS": 3.9, "r²SCAN": 6.2}, "spread_in_decades": 2.3, "rate_over_that_with_D_for_every_moving_H": 2.7}}, "electrons_in_HSE06": {"gap of Si, eV": 1.13, "start": {"iao_charges": {"H259": -0.24, "Si6": 0.82, "Si144": 1.75, "O209": -0.92}}, "top": {"iao_charges": {"H259": 0.26, "Si6": 0.46, "Si144": 1.54, "O209": -0.84}, "localised orbitals over the valence edge of Si": [{"eV": 1.22, "spin": "both", "filling": 0.0, "largest_shares": {"H259": 0.16, "Si144": 0.1, "Si6": 0.09, "Si18": 0.07}}]}, "end": {"iao_charges": {"H259": 0.43, "Si6": 0.47, "Si144": 1.39, "O209": -0.74}}}, "ends_in_HSE06": {"start": [{"atom": "H259", "bonds_angstrom": {"Si144": 1.536, "Si6": 1.628}, "bond_angles_degrees": [169.6]}, {"atom": "Si6", "bonds_angstrom": {"H259": 1.628, "O185": 1.633, "Si16": 2.321, "Si18": 2.326}, "bond_angles_degrees": [92.4, 103.0, 105.7, 114.6, 117.4, 118.3]}, {"atom": "Si144", "bonds_angstrom": {"H259": 1.536, "O184": 1.592, "O209": 1.594, "O206": 1.6}, "bond_angles_degrees": [99.1, 99.6, 104.1, 114.2, 117.4, 117.8]}, {"atom": "O209", "bonds_angstrom": {"Si144": 1.594, "Si170": 1.638}, "bond_angles_degrees": [139.6]}], "end": [{"atom": "H259", "bonds_angstrom": {"O209": 0.977}}, {"atom": "Si6", "bonds_angstrom": {"O185": 1.671, "Si18": 2.332, "Si144": 2.35, "Si16": 2.355}, "bond_angles_degrees": [103.4, 107.7, 110.2, 111.4, 111.7, 112.0]}, {"atom": "Si144", "bonds_angstrom": {"O184": 1.613, "O206": 1.614, "O209": 1.819, "Si6": 2.35}, "bond_angles_degrees": [98.9, 102.2, 107.5, 113.0, 114.1, 118.4]}, {"atom": "O209", "bonds_angstrom": {"H259": 0.977, "Si170": 1.739, "Si144": 1.819}, "bond_angles_degrees": [111.1, 111.7, 136.4]}]}, "near_atoms_in_HSE06_angstrom": {"start": {"H259": [0.65, -1.18, 0.53], "O209": [0.81, 0.43, -1.23], "Si144": [1.58, -0.85, -0.66], "Si6": [-0.51, -1.34, 1.65], "O185": [-1.84, -1.84, 0.84], "Si16": [-0.59, 0.77, 2.63], "H136": [-1.45, 2.43, 0.02], "Si170": [0.65, 1.27, -2.62], "O184": [3.0, -0.61, 0.02], "O206": [1.38, -2.18, -1.53], "Si7": [-0.66, 2.69, 1.25], "O191": [0.04, 2.74, -2.37], "O229": [-0.39, 0.48, -3.58], "O250": [-1.13, -2.29, -2.44], "O135": [2.61, 2.16, 1.1], "O215": [-2.62, 0.97, -2.31], "Si8": [1.6, 3.35, 0.75], "O179": [2.16, 1.41, -3.14], "Si161": [0.32, -2.98, -2.5], "Si18": [0.65, -3.02, 2.76], "O235": [1.87, 3.72, -0.81], "Si10": [4.06, -0.21, 1.26], "Si5": [-3.37, -2.38, 1.33], "Si25": [-2.46, 0.1, 3.92], "O218": [4.42, 0.1, -2.59], "Si26": [-1.16, -3.66, 4.09]}, "top, those over 0.1 Å from the start": {"H259": [0.0, 0.0, 0.0], "O209": [0.66, 0.37, -1.07], "Si144": [1.39, -1.01, -0.4], "Si6": [-0.37, -1.24, 1.34], "O185": [-1.81, -1.83, 0.74], "Si170": [0.59, 1.21, -2.53], "O184": [2.85, -0.66, 0.16], "O206": [1.28, -2.24, -1.42], "O179": [2.13, 1.28, -2.93], "Si18": [0.7, -2.91, 2.65], "Si26": [-1.11, -3.58, 4.01]}, "end, those over 0.1 Å from the start": {"H259": [-0.2, 0.88, -0.53], "O209": [0.52, 0.52, -1.08], "Si144": [1.28, -0.94, -0.29], "Si6": [-0.32, -1.31, 1.39], "O185": [-1.78, -1.82, 0.76], "H136": [-1.33, 2.39, 0.05], "O184": [2.77, -0.53, 0.14], "O206": [1.24, -2.03, -1.49], "O179": [2.13, 1.24, -2.91], "Si5": [-3.28, -2.36, 1.28]}}, "run_times": ["r²SCAN relaxation in our DFT code (258 atoms): 66 s on 16 vCPUs (AMD EPYC).", "r²SCAN single point with a search for lower states in our DFT code, 4 runs (258 to 259 atoms): 119 to 231 s each on 16 vCPUs (AMD EPYC, Intel Xeon).", "sketches of the reaction's routes from a model of springs: 5 s on 2 vCPUs (AMD EPYC).", "searches for saddles and their ends with a learned potential, and not DFT (259 atoms): 14 s on one shared H100.", "r²SCAN single point in our DFT code, 4 runs (259 atoms): 35 to 94 s each on 16 vCPUs (AMD EPYC, Intel Xeon).", "r²SCAN relaxation of a reaction's end in our DFT code, 8 runs (259 atoms): 71 to 173 s each on 16 vCPUs (AMD EPYC, Intel Xeon).", "r²SCAN elastic band in our DFT code (259 atoms): 525 s on 16 vCPUs (AMD EPYC).", "HSE06 relaxation in our DFT code (258 atoms): 20 s on one H100.", "HSE06 single point with a search for lower states in our DFT code, 4 runs (258 to 259 atoms): 31 to 34 s each on one H200.", "HSE06 relaxation of a reaction's end in our DFT code, 2 runs (259 atoms): 13 to 14 s each on one H200.", "HSE06 elastic band in our DFT code (259 atoms): 73 s on one H200.", "HISS single point with a search for lower states in our DFT code, 4 runs (258 to 259 atoms): 53 to 67 s each on one H200.", "r²SCAN displacements of hydrogen in our DFT code, 3 runs (259 atoms): 137 to 186 s each on 16 vCPUs (AMD EPYC)."]}